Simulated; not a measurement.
{"series": "Ions by the loss of EtCp from M(EtCp)(OH), in the gas", "what_changes": "the central atom, M", "about": "These values are gathered from the members' own records, and the series may have further members that aren't given here. A pair of members is compared in the methods that have both. The methods disagree on it if two put it in opposite orders, each by more than any stated margin, and it's otherwise too close to tell if one is within that margin. Signs are counted likewise. A percentage is null where the mean size is within the margin. Agreement between methods doesn't show that they're right.", "quantities": [{"quantity": "the threshold at 0 K of dissociative attachment, with the electron on what is lost, in eV", "methods_and_checks": ["A threshold is the least energy that an electron has to bring for the parts at rest, with no barrier or resonance calculated, and a negative one means that the step gives out energy. Single points in PySCF, in a triple-zeta basis with diffuse functions (quadruple zeta for CCSD(T)), on ωB97X-D3(BJ) structures, with a shared spin–orbit shift and, unless the value is vertical, zero-point energy. A member may never have been made. Each ion has the lowest form that any start reached. Other isomers weren't searched for, and may lie lower. Thresholds of attachment aren't checked against measurements."], "members": [{"member": "e⁻ + Mg(EtCp)(OH) → Mg(OH) + EtCp⁻", "ωB97M-V": 1.82, "PBE0-D3(BJ)": 1.7, "r²SCAN-D4": 1.68, "B2GP-PLYP-D3(BJ)": 1.72, "CCSD(T)": 1.79}, {"member": "e⁻ + Mn(EtCp)(OH) → Mn(OH) + EtCp⁻", "ωB97M-V": 1.61, "PBE0-D3(BJ)": 1.49, "r²SCAN-D4": 1.43, "B2GP-PLYP-D3(BJ)": 1.51}, {"member": "e⁻ + Co(EtCp)(OH) → Co(OH) + EtCp⁻", "note": "In ωB97M-V, Co(OH) is a mixture of spins (⟨S²⟩ is 2.29, against 2.00 for a pure triplet), and no energy is corrected for that.", "ωB97M-V": 1.76, "PBE0-D3(BJ)": 1.83, "r²SCAN-D4": 1.86, "B2GP-PLYP-D3(BJ)": 1.93}, {"member": "e⁻ + Ni(EtCp)(OH) → Ni(OH) + EtCp⁻", "note": "In the reference determinant of B2GP-PLYP-D3(BJ), Ni(OH) is a mixture of spins (⟨S²⟩ is 1.60, against 0.75 for a pure doublet), which makes B2GP-PLYP-D3(BJ) less sure. In B2GP-PLYP-D3(BJ), Ni(OH) slid away from the electronic state that it started in.", "ωB97M-V": 1.73, "PBE0-D3(BJ)": 1.82, "r²SCAN-D4": 2.06, "B2GP-PLYP-D3(BJ)": 2.07}], "agreement": {"margin": 0.05, "all methods": {"on_each_member's_sign": {"agree": 4, "disagree": 0}, "on_each_pair's_order": {"agree": 3, "disagree": 2, "too_close_to_tell": 1}}, "PBE0-D3(BJ) against ωB97M-V": {"on_each_member's_sign": {"agree": 4, "disagree": 0}, "on_each_pair's_order": {"agree": 3, "disagree": 2, "too_close_to_tell": 1}, "mean_difference": -0.02, "mean_absolute_difference_as_percent_of_the_mean_size": 5.8, "mean_absolute_difference_in_changes_between_members_as_percent_of_their_mean_size": 124.2}, "r²SCAN-D4 against ωB97M-V": {"on_each_member's_sign": {"agree": 4, "disagree": 0}, "on_each_pair's_order": {"agree": 3, "disagree": 2, "too_close_to_tell": 1}, "mean_difference": 0.0275, "mean_absolute_difference_as_percent_of_the_mean_size": 10.8, "mean_absolute_difference_in_changes_between_members_as_percent_of_their_mean_size": 268.2}, "B2GP-PLYP-D3(BJ) against ωB97M-V": {"on_each_member's_sign": {"agree": 4, "disagree": 0}, "on_each_pair's_order": {"agree": 3, "disagree": 2, "too_close_to_tell": 1}, "mean_difference": 0.0775, "mean_absolute_difference_as_percent_of_the_mean_size": 10.3, "mean_absolute_difference_in_changes_between_members_as_percent_of_their_mean_size": 240.9}}}, {"quantity": "the threshold at 0 K of dissociative ionisation, in eV", "methods_and_checks": ["A threshold is the least energy that an electron has to bring for the parts at rest, with no barrier or resonance calculated, and a negative one means that the step gives out energy. Single points in PySCF, in a triple-zeta basis with diffuse functions (quadruple zeta for CCSD(T)), on ωB97X-D3(BJ) structures, with a shared spin–orbit shift and, unless the value is vertical, zero-point energy. A member may never have been made. Each ion has the lowest form that any start reached. Other isomers weren't searched for, and may lie lower. The check that follows covers only the members that are marked as within it. On 16 measured thresholds of dissociative ionisation (of halomethanes, three hydrides and three carbonyls), ωB97M-V is off by a mean of 0.25 eV (2.1%), which passes the limit of 3% that was set beforehand, as do its trends."], "members": [{"member": "e⁻ + Mg(EtCp)(OH) → Mg(OH)⁺ + EtCp + 2 e⁻", "ωB97M-V": 10.82, "PBE0-D3(BJ)": 10.85, "r²SCAN-D4": 10.74, "B2GP-PLYP-D3(BJ)": 10.91, "CCSD(T)": 10.9}, {"member": "e⁻ + Mn(EtCp)(OH) → Mn(OH)⁺ + EtCp + 2 e⁻", "ωB97M-V": 10.64, "PBE0-D3(BJ)": 10.58, "r²SCAN-D4": 10.56, "B2GP-PLYP-D3(BJ)": 10.69}, {"member": "e⁻ + Co(EtCp)(OH) → Co(OH)⁺ + EtCp + 2 e⁻", "ωB97M-V": 11.46, "PBE0-D3(BJ)": 11.38, "r²SCAN-D4": 11.5, "B2GP-PLYP-D3(BJ)": 11.48}, {"member": "e⁻ + Ni(EtCp)(OH) → Ni(OH)⁺ + EtCp + 2 e⁻", "ωB97M-V": 11.75, "PBE0-D3(BJ)": 11.74, "r²SCAN-D4": 11.94, "B2GP-PLYP-D3(BJ)": 11.86}], "agreement": {"margin": 0.05, "all methods": {"on_each_member's_sign": {"agree": 4, "disagree": 0}, "on_each_pair's_order": {"agree": 6, "disagree": 0}}, "PBE0-D3(BJ) against ωB97M-V": {"on_each_member's_sign": {"agree": 4, "disagree": 0}, "on_each_pair's_order": {"agree": 6, "disagree": 0}, "mean_difference": -0.03, "mean_absolute_difference_as_percent_of_the_mean_size": 0.4, "mean_absolute_difference_in_changes_between_members_as_percent_of_their_mean_size": 9.6}, "r²SCAN-D4 against ωB97M-V": {"on_each_member's_sign": {"agree": 4, "disagree": 0}, "on_each_pair's_order": {"agree": 6, "disagree": 0}, "mean_difference": 0.0175, "mean_absolute_difference_as_percent_of_the_mean_size": 0.9, "mean_absolute_difference_in_changes_between_members_as_percent_of_their_mean_size": 23.4}, "B2GP-PLYP-D3(BJ) against ωB97M-V": {"on_each_member's_sign": {"agree": 4, "disagree": 0}, "on_each_pair's_order": {"agree": 6, "disagree": 0}, "mean_difference": 0.0675, "mean_absolute_difference_as_percent_of_the_mean_size": 0.6, "mean_absolute_difference_in_changes_between_members_as_percent_of_their_mean_size": 7.8}}}, {"quantity": "the threshold at 0 K of dissociative attachment, with the electron on what remains, in eV", "methods_and_checks": ["A threshold is the least energy that an electron has to bring for the parts at rest, with no barrier or resonance calculated, and a negative one means that the step gives out energy. Single points in PySCF, in a triple-zeta basis with diffuse functions (quadruple zeta for CCSD(T)), on ωB97X-D3(BJ) structures, with a shared spin–orbit shift and, unless the value is vertical, zero-point energy. A member may never have been made. Each ion has the lowest form that any start reached. Other isomers weren't searched for, and may lie lower. Thresholds of attachment aren't checked against measurements."], "members": [{"member": "e⁻ + Mg(EtCp)(OH) → Mg(OH)⁻ + EtCp", "ωB97M-V": 2.3, "PBE0-D3(BJ)": 2.21, "r²SCAN-D4": 2.25, "B2GP-PLYP-D3(BJ)": 2.4, "CCSD(T)": 2.36}, {"member": "e⁻ + Mn(EtCp)(OH) → Mn(OH)⁻ + EtCp", "ωB97M-V": 2.17, "PBE0-D3(BJ)": 2.28, "r²SCAN-D4": 2.26, "B2GP-PLYP-D3(BJ)": 2.3}, {"member": "e⁻ + Co(EtCp)(OH) → Co(OH)⁻ + EtCp", "ωB97M-V": 2.34, "PBE0-D3(BJ)": 2.28, "r²SCAN-D4": 2.24, "B2GP-PLYP-D3(BJ)": 2.4}, {"member": "e⁻ + Ni(EtCp)(OH) → Ni(OH)⁻ + EtCp", "note": "The methods disagree on the spin of Ni(OH)⁻: the singlet is lower in B2GP-PLYP-D3(BJ), by up to 0.42 eV. The relaxed Ni(OH)⁻ is taken as the triplet in every method.", "ωB97M-V": 2.42, "PBE0-D3(BJ)": 2.35, "r²SCAN-D4": 2.46, "B2GP-PLYP-D3(BJ)": 2.62}], "agreement": {"margin": 0.05, "all methods": {"on_each_member's_sign": {"agree": 4, "disagree": 0}, "on_each_pair's_order": {"agree": 3, "disagree": 1, "too_close_to_tell": 2}}, "PBE0-D3(BJ) against ωB97M-V": {"on_each_member's_sign": {"agree": 4, "disagree": 0}, "on_each_pair's_order": {"agree": 3, "disagree": 1, "too_close_to_tell": 2}, "mean_difference": -0.0275, "mean_absolute_difference_as_percent_of_the_mean_size": 3.6, "mean_absolute_difference_in_changes_between_members_as_percent_of_their_mean_size": 77.2}, "r²SCAN-D4 against ωB97M-V": {"on_each_member's_sign": {"agree": 4, "disagree": 0}, "on_each_pair's_order": {"agree": 3, "disagree": 0, "too_close_to_tell": 3}, "mean_difference": -0.005, "mean_absolute_difference_as_percent_of_the_mean_size": 3.0, "mean_absolute_difference_in_changes_between_members_as_percent_of_their_mean_size": 83.5}, "B2GP-PLYP-D3(BJ) against ωB97M-V": {"on_each_member's_sign": {"agree": 4, "disagree": 0}, "on_each_pair's_order": {"agree": 5, "disagree": 0, "too_close_to_tell": 1}, "mean_difference": 0.123, "mean_absolute_difference_as_percent_of_the_mean_size": 5.3, "mean_absolute_difference_in_changes_between_members_as_percent_of_their_mean_size": 57.0}}}]}